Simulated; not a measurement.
{"formula": "KCuZrS3", "space_group": "Cmcm", "property": "point defect", "of": {"defect": "interstitial S"}, "method": {"name": "r²SCAN supercell at one k-point, searched from several starting structures in PBEsol, corrected for its size, and set against HSE06's band edges", "program": "VASP 6.6.1, with our DFT code for the band edges and the permittivity, and pydefect 0.10.1 for the correction"}, "notes": ["Charges from 0 to −2 were calculated, in a supercell of 60 atoms whose images lie 9.8 Å apart. There, at one mean-value k-point, away from Γ, VASP relaxed nine defect structures with PBEsol, and then, with r²SCAN, the best at each charge that the defect held. A relaxation stops, often at its first step in the second functional, once it is predicted to gain under 4 meV more in the first or 8 meV in the second, and that gain is counted. One that runs out of steps may have up to 50 meV left. The size correction (after Kumagai and Oba) uses a static permittivity of 7 to 56 by axis.", "Only its likeliest places were calculated, so a lower one may have been missed. Only the nearest neighbours are listed, so longer bonds may be left out.", "The remaining notes are on the crystal's structure and ground state.", "r²SCAN puts Cu's and Ag's filled d levels too high, so such a compound's gap is typically 0.6 to 1.1 eV too narrow, and can close."], "caution": "Some of these results are doubtful; see the notes after them.", "values": {"host_band_gap_eV": 1.49, "stable_charges": [0], "further_charges_may_be_stable": true, "transition_levels": [], "formation_energy_with_fermi_level_at_valence_band_top_eV": {"0": 1.55, "-1": 3.16, "-2": 4.74}, "formation_energy_with_fermi_level_in_mid_gap_eV": 1.55, "growth_for_these_energies": {"favours_the_defect": "most", "chemical_potentials_from_elements_at_0_K_eV": {"S": 0.0}, "in_equilibrium_with": ["elemental S"]}, "opposite_growth": {"chemical_potentials_from_elements_at_0_K_eV": {"S": -1.75}, "in_equilibrium_with": ["elemental Cu", "solid K₂ZrS₃ (structure by analogy)", "solid KZr₂S₄ (structure by analogy)"], "adds_to_formation_energy_eV": 1.75}}, "structure": {"cell": {"a": 3.753, "b": 14.108, "c": 9.807}, "sites": [["K", "4c", 0, 0.2557, 0.25], ["Cu", "4c", 0, 0.5342, 0.25], ["Zr", "4a", 0, 0, 0], ["S", "4c", 0, 0.9368, 0.25], ["S", "8f", 0, 0.379, 0.5544]], "relaxed_in": "r²SCAN", "starting_structure": "a calculated one from the Materials Project"}, "ground_state": {"method": "r²SCAN", "program": "our DFT code", "energy_above_hull_meV_per_atom": 0, "magnetic_order": "none"}, "notes_on_the_results": {"notes": ["Aligned by the mean electrostatic potential, HSE06's valence-band top lies 0.52 eV below r²SCAN's, and its conduction-band bottom 0.11 eV above r²SCAN's, whose gap is 0.86 eV with the supercell's settings. Unless it is said below, a deep level stays put while those edges move, so its depth changes by that edge's shift.", "The defect is neutral at every Fermi level, with no level in the gap. No negative state was found to be stable in the gap (though the crossing (0/−1) lies only 0.12 eV inside the conduction band).", "At a charge of 0, it has 1 S at 2.04 Å.", "At a charge of −2 it or the atoms near it can rearrange, but the best such structure that was found misses being stable by 0.21 eV where it comes nearest: it has 1 Zr at 2.42 Å, 3 S at 2.82 Å and 3 K at 3.01 to 3.04 Å.", "No run was made at a positive charge, since the search stops where PBEsol shows no level of the defect's own for more holes, so such a state isn't ruled out. Not every starting structure settled in the search for a distortion that traps a hole at a charge of −2, so a lower state at a charge of −1 may have been missed.", "These further numbers aren't settled. At a charge of −1 the search for a trapped hole found one that is bound by 0.95 eV, but its level reached the gap's other edge, where this method can't follow it. The distortion that traps the hole costs 0.14 eV, so that its light would peak at 0.39 eV."], "on_the_method": {"known_error": "This sort of defect wasn't checked systematically, but donors' levels deeper than 0.1 eV were 0.4 eV from measured ones on average, and anion vacancies' 0.6 eV; formation energies were 0.5 eV off for Schottky and Frenkel pairs, nearly all in halides, and a like calculation of neutral oxygen vacancies was 0.8 eV off."}}, "run_times": {"this_property": ["Our DFT code, r²SCAN single point (12 atoms, 48 k-points): 14 s on 4 vCPUs (Intel Xeon Platinum 8375C).", "Our DFT code, HSE06 single point with band energies (12 atoms, 81 k-points, bands at 2 k-points): 2.0 min on 16 vCPUs (Intel Xeon).", "Our DFT code, r²SCAN single point with band energies (12 atoms, 80 k-points, bands at 4 k-points): 18 s on 4 vCPUs (Intel Xeon).", "Our DFT code, r²SCAN DFPT Γ-point phonons, permittivity and Born charges with their ground state (12 atoms, 120 k-points, 675-point k-mesh for the density and further k-points of its own for the field's response): 2.8 min on 16 vCPUs (AMD EPYC).", "pydefect, finite-size charge corrections, 9 runs: 2 to 5 s each on 4 vCPUs (Intel Xeon), summing to 27 s.", "Its runs, timed or not, include those on the perfect crystal, and any on an element, but not those behind its hull of competing phases."]}}